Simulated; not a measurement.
{"formula": "Fr2YbAgCl6", "space_group": "Fm-3m", "property": "orbital make-up of the electronic states", "method": {"name": "r²SCAN+rVV10, with Löwdin's projections of the states", "program": "our DFT code", "known_error": "In our tests on 61 crystals, our DFT code and VASP agreed within 0.05 eV on a centre and 1 point on a share nine times in ten, but another choice of orbitals often changes a share by 10 to 60% of itself, and typically moves a centre by 0.1 eV, or by 0.3 for an early metal's d and 0.7 for a metal's p."}, "notes": ["Our DFT code projects the states on free atoms' orbitals, made orthogonal by Löwdin's method, and our own script averages over energy, so counts and shares are approximate.", "A shell's centre is the mean energy of the middle 80% of its filled states, over all its element's atoms, and its marks are the means around their 10% and 90% points. Its count includes its share of the bonds, so a formally empty shell has one too.", "Energies are from the valence-band top, and states are counted down to −12 eV, or −17 for Yb 5d and Cl 3p. A shell may have gaps between its marks, so its centre is a mean and needn't be a level. Weight in a distant band can pull a mark far out, and the centre too.", "The shares of the highest filled and the lowest empty state are means over any states that are degenerate with them. Those within 0.3 eV can differ, since a flatter band nearby can outweigh that state.", "The rest of the states lies in shells that aren't named, such as most elements' outer s, or in no orbital, as between the atoms. Most metals' empty p shells aren't projected on, so their neighbours' counts and shares take in part of that weight.", "The d shell of Yb is wide enough to take in part of the neighbours' states, so its weight in the filled states can be too high.", "These states are calculated without spin–orbit coupling, which would split Yb 4f.", "The remaining notes are on the crystal's structure and ground state.", "Nearly all the compounds of Fr from which the hull is built are copies of like elements' compounds, so a missing competing phase is likelier than usual.", "r²SCAN binds trivalent Yb too weakly, by about 0.6 eV for each Yb atom beyond its usual error, and divalent YbCl₂ by 0.4, in our tests against measurement. It also puts Yb's filled 4f levels too high, which narrows the gap of a compound of divalent Yb or closes it.", "Beside the open 4f shell of trivalent Ce, Eu or Yb, the gap in r²SCAN+rVV10 usually opens at the 4f levels, and was 4 to 8 times too narrow in our tests on five oxides.", "r²SCAN+rVV10 can choose the wrong magnetic order, or give one to a crystal that really has none."], "caution": "The crystal's structure or ground state is in some doubt; see the notes after the results.", "structure": {"cell": {"a": 10.584}, "sites": [["Fr", "8c", 0.25, 0.25, 0.25], ["Ag", "4a", 0, 0, 0], ["Yb", "4b", 0.5, 0.5, 0.5], ["Cl", "24e", 0.2546, 0, 0]], "relaxed_in": "r²SCAN+rVV10", "starting_structure": "a guess, made by putting other elements into another crystal's structure, with its cell estimated from like compounds, by learned potentials and a fit to DFT's volumes"}, "values": {"filled_shells": {"Ag 4d": {"electrons_per_atom": 9.8, "centre_eV": -1.76, "lower_mark_eV": -3.4, "upper_mark_eV": -0.3}, "Yb 5d": {"electrons_per_atom": 1.9, "centre_eV": null, "lower_mark_eV": null, "upper_mark_eV": -1.7}, "Yb 4f": {"electrons_per_atom": 13.2, "centre_eV": -1.66, "lower_mark_eV": -2.5, "upper_mark_eV": -0.8}, "Cl 3p": {"electrons_per_atom": 5.6, "centre_eV": -2.14, "lower_mark_eV": -3.6, "upper_mark_eV": -1.0}}, "shares_within_0.3_eV_of_the_valence_band_top_percent": {"Ag 4d": 44, "Cl 3p": 43, "Yb 4f": 10, "Yb 5d": 1, "the rest": 3}, "shares_within_0.3_eV_of_the_conduction_band_bottom_percent": {"Yb 4f": 77, "Cl 3p": 15, "Ag 4d": 7, "the rest": 1}, "shares_of_the_highest_filled_state_percent": {"Cl 3p": 50, "Ag 4d": 42, "Yb 4f": 6, "the rest": 2}, "shares_of_the_lowest_empty_state_percent": {"Yb 4f": 94, "Cl 3p": 5, "the rest": 1}}, "ground_state": {"method": "r²SCAN+rVV10", "program": "our DFT code", "energy_above_hull_meV_per_atom": 0, "magnetic_order": "antiferromagnetic"}, "notes_on_the_results": {"notes": ["Part of Yb 5d lies far down, among the s bands, which pull its lower mark down to −14.4 eV, and can pull its centre too, which comes out at −5.71 eV, so neither is given as a value.", "The remaining notes are on the crystal's structure and ground state.", "In its magnetic order, a distortion strains the crystal by up to 0.3% and shifts atoms by up to 0.02 Å, which is averaged out in the structure that is given."]}, "run_times": {"this_property": ["Our DFT code, r²SCAN+rVV10 single point with density of states (20 atoms, 5×5×5 k-mesh, 9×9×9 k-mesh for the density of states, spin-polarised): 3.2 min on 16 vCPUs (Intel Xeon)."]}}